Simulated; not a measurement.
{"formula": "RbPd2Se3", "space_group": "R-3m", "property": "relaxed structure and formation energy", "method": {"name": "r²SCAN+rVV10", "program": "dft"}, "notes": ["A learned potential took the relaxation's first steps, and DFT finished it. No distortion of lower symmetry was looked for, except any that an order of spins or orbitals brings, so the crystal may be unstable against one.", "The hull is built from a list of measured and predicted phases of these elements, in the same method. Most of those were relaxed by a learned potential and then loosely by DFT, which in a few left the potential's cell as it was.", "In our tests the cohesive energies of 22 transition metals missed by 0.4 eV per atom on average, and a compound carries its elements' errors in proportion.", "A label such as Pd1 counts that element's sites, in the structure's order.", "The formation energy is relative to bcc Rb, fcc Pd (ferromagnetic in r²SCAN+rVV10, unlike the real metal; the moments lower that metal by about 10 meV per Pd atom) and trigonal Se.", "Our list of phases has no other structure of this formula, so none was compared."], "caution": "Some of these results are doubtful; see the notes after them.", "values": {"formation_energy_eV_per_atom": -0.69, "energy_above_hull_meV_per_atom": 0, "cohesive_energy_eV_per_atom": 3.66, "band_gap_eV": 0.81, "gap_is_direct": false, "least_direct_gap_eV": 0.84, "density_g_per_cm3": 5.72, "volume_Å3_per_atom": 25.9, "magnetic_order": "none", "dimensions_of_bonding": 3, "is_polar": false, "nearest_neighbours_Å": {"Pd–Se": 2.45, "Rb–Pd": 3.42}, "neighbours": {"Rb": "3 Pd at 3.42 Å and 9 Se (3 at 3.49 and 6 at 3.91 Å) [3 more Se at 4.49 Å]", "Pd1": "6 Se at 2.52 Å [PdSe₆ octahedron, angles 84 to 96°]", "Pd2": "4 Se at 2.45 Å and 2 Rb at 3.42 Å [PdSe₄ square, angles 87 to 93°]", "Se": "3 Pd (2 at 2.45 and 1 at 2.52 Å) and 3 Rb (1 at 3.49 and 2 at 3.91 Å)"}, "shortest_distances_of_other_pairs_Å": {"Pd–Pd": 3.65}, "lowest_mixture_of_other_formulas": [{"formula": "Rb2Pd3Se4", "space_group": "Fddd", "share_of_atoms": 0.75, "formation_energy_eV_per_atom": -0.813, "structure_is_from": "the Materials Project"}, {"formula": "PdSe2", "space_group": "P-3m1", "share_of_atoms": 0.25, "formation_energy_eV_per_atom": -0.323, "structure_is_by_analogy": true}], "energy_above_that_mixture_meV_per_atom": 0}, "structure": {"cell": {"a": 7.301, "c": 20.203}, "sites": [["Rb", "6c", 0, 0, 0.2001], ["Pd", "3a", 0, 0, 0], ["Pd", "9e", 0.5, 0, 0], ["Se", "18h", 0.1628, 0.8372, 0.6024]], "relaxed_in": "r²SCAN+rVV10", "before_relaxation": {"source": "a calculated one from the Open Quantum Materials Database", "space_group": "R-3m", "cell": {"a": 7.468, "c": 20.531}, "sites": [["Rb", "6c", 0, 0, 0.1984], ["Pd", "3a", 0, 0, 0], ["Pd", "9e", 0.5, 0, 0], ["Se", "18h", 0.1625, 0.8375, 0.6053]]}}, "notes_on_the_results": {"notes": ["Through its 6 Se, Pd1 shares edges with 6 Pd. Through its 4 Se, Pd2 shares edges with 2 Pd, and corners with 4 Pd (Pd–Se–Pd 96°). That count leaves out Rb.", "The PdSe₂ in the mixture lies 9 meV per atom below a measured form, which is in space group Pbca (COD 1539273).", "The relaxed crystal is itself among the listed phases, one built by analogy with a form of RbPt₂Se₃.", "No moments survive from a start with parallel spins.", "The band gap is indirect, from the zone-boundary point k = (0.5, 0, 0.5) to the zone-boundary point k = (0, 0.5, 1). The least direct gap lies at the zone-boundary point k = (0, 0.5, 1). Here k is in the reciprocal axes of the conventional cell.", "At its size, the gap in r²SCAN+rVV10 is typically 20 to 40% too narrow, by our tests, and can be under half the real one."], "on_the_method": {"known_error": "On compounds with a large volume per atom in our tests, it missed measured formation enthalpies by 0.06 eV per atom and volumes by 1.7% on average. Its competing phases and elements may have used any of our builds. Put on one zero, their energies agreed within 0.13 meV per atom in nine of ten, but about one magnetic run in fifty ended in another state."}}, "run_times": {"relaxation_and_ground_state": ["The learned potential PET-MAD, first guess at the structure, which DFT may not use (12 atoms): 11 s on 4 vCPUs (Intel Xeon).", "r²SCAN+rVV10 single point, 2 runs (12 atoms): 16 s (3×3×3 k-mesh, spin-polarised) and 16 s (5×5×5 k-mesh) on 4 vCPUs (Intel Xeon).", "r²SCAN+rVV10 relaxation (12 atoms, 3×3×3 k-mesh, 5 steps): 14 s on 4 vCPUs (Intel Xeon).", "r²SCAN+rVV10 single point with band energies, 2 runs (12 atoms, 50 k-points): 16 s (bands at 12 k-points) and 19 s (bands at 30 k-points) on 4 vCPUs (Intel Xeon).", "Together these used 6.1 vCPU-minutes."]}}